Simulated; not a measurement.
{"formula": "Rb2LiAlF6", "space_group": "R-3m", "property": "refractive index and optical absorption", "method": {"name": "r²SCAN by independent particles, moved to HSE06's gap, without excitons, local fields, phonons or spin–orbit coupling", "program": "dft", "known_error": "In our tests on 54 crystals with direct gaps over 1.2 eV, it missed the refractive index measured below the gap by 3% on average, while Abbe numbers were about a quarter too high, and absorption near the edge was often only half the measured."}, "notes": ["The onsets rest on HSE06's gap, which is too narrow in such halides, and leave out excitons, which lower a real edge and so take back part of that error. In our tests on five, that gap lay from 1.5 eV under the measured edge of absorption to 0.3 above it.", "The remaining notes are on the crystal's structure and ground state.", "The gap of a halide in r²SCAN is typically 25 to 35% too narrow, by our tests."], "structure": {"cell": {"a": 5.782, "c": 27.933}, "sites": [["Rb", "6c", 0, 0, 0.1276], ["Rb", "6c", 0, 0, 0.2823], ["Li", "6c", 0, 0, 0.4036], ["Al", "3a", 0, 0, 0], ["Al", "3b", 0, 0, 0.5], ["F", "18h", 0.1437, 0.8563, 0.4608], ["F", "18h", 0.1509, 0.8491, 0.0371]], "relaxed_in": "r²SCAN", "starting_structure": "a calculated one from the Open Quantum Materials Database"}, "values": {"refractive_index_at_long_wavelengths": 1.43, "electronic_permittivity": 2.06, "refractive_index_at_589_nm": 1.44, "birefringence_at_long_wavelengths": 0.002, "birefringence_at_589_nm": 0.002, "abbe_number": 130, "onset_of_direct_absorption_at_1_per_μm_eV": 10.12, "onset_above_band_gap_eV": 0.32, "onset_of_direct_absorption_at_10_per_μm_eV": 10.73, "direct_absorption_at_589_nm_per_μm": 0, "efficiency_of_an_ideal_solar_cell_0.5_μm_thick_by_direct_absorption_percent": 0.0}, "ground_state": {"method": "r²SCAN", "program": "dft", "energy_above_hull_meV_per_atom": 0, "magnetic_order": "none"}, "notes_on_the_results": {"notes": ["Every transition is moved up by 1.30 eV, which makes the least direct gap 9.80 eV, as in HSE06. That is also its band gap.", "The transition across r²SCAN's least direct gap, at Γ, is forbidden or nearly so: its Kane energy 2|p|²/m is under 0.01 eV. The first transition at that point whose mean Kane energy is 1 eV or more lies 0.30 eV higher.", "Direct absorption that is under 1 per μm, but can still matter in a thick piece, begins at the least direct gap of 9.80 eV.", "The polarisations' onsets lie close together: their spread, from where one reaches 1 per μm to where all do, is 0.08 eV.", "Up to 17 eV, the mean ε₂, smoothed by 0.1 eV, has a peak of 2.1 at 13.5 eV."]}, "run_times": {"this_property": ["HSE06 single point with band energies (20 atoms, 25 k-points, bands at 3 k-points): 21 s on 16 vCPUs (Intel Xeon).", "r²SCAN single point with independent-particle optics (20 atoms, 64 k-points, 142 bands, k·p interpolation between the k-points): 35 s on 4 vCPUs (AMD EPYC).", "r²SCAN single point with independent-particle optics (20 atoms, 64 k-points, 1 k-point for the optics, 52 empty bands): 10 s on 4 vCPUs (AMD EPYC).", "Together these used 8.6 vCPU-minutes."]}}